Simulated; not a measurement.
{"formula": "C6H6ClNO2", "space_group": "P2_1/m", "property": "electric field gradients and quadrupole couplings", "method": {"name": "r²SCAN+rVV10", "program": "dft", "known_error": "In our tests on 74 crystals, 83 quadrupole couplings of various elements lay typically 10% from the measured ones, and within 25% four times in five, though small ones can be far off."}, "notes": ["The gradients are for atoms at rest. Vzz is the tensor's principal value of largest size. A coupling is the size of eQVzz/h, for the isotope's tabulated quadrupole moment Q (Stone, IAEA, INDC(NDS)-0833, 2021). A site's number counts its element's sites in the structure's order.", "Our tests had no ²H, and no ¹⁴N in a molecule. Where water or a CH₃, NH₃ or NH₄ group turns, a measured coupling is an average, and can be far smaller.", "The remaining notes are on the crystal's structure and ground state.", "In a crystal of molecules, the gap in r²SCAN+rVV10 was typically 35 to 45% narrower than by G₀W₀ in our tests."], "caution": "Some of these results are doubtful; see the notes after them.", "values": {"sites": {"C1": {"Vzz_1e21_V_per_m2": 3.19, "asymmetry": 0.16}, "C2": {"Vzz_1e21_V_per_m2": 3.6, "asymmetry": 0.99}, "C3": {"Vzz_1e21_V_per_m2": 3.49, "asymmetry": 0.76}, "C4": {"Vzz_1e21_V_per_m2": 2.14, "asymmetry": 0.45}, "C5": {"Vzz_1e21_V_per_m2": -3.88, "asymmetry": 0.9}, "C6": {"Vzz_1e21_V_per_m2": 4.72, "asymmetry": 0.16}, "H1": {"Vzz_1e21_V_per_m2": 2.87, "asymmetry": 0.06, "isotope": "2H", "quadrupole_coupling_size_MHz": 0.199, "highest_NQR_line_MHz": 0.152}, "H2": {"Vzz_1e21_V_per_m2": 2.14, "asymmetry": 0.15, "isotope": "2H", "quadrupole_coupling_size_MHz": 0.148, "highest_NQR_line_MHz": 0.117}, "H3": {"Vzz_1e21_V_per_m2": 2.79, "asymmetry": 0.05, "isotope": "2H", "quadrupole_coupling_size_MHz": 0.193, "highest_NQR_line_MHz": 0.147}, "H4": {"Vzz_1e21_V_per_m2": 2.85, "asymmetry": 0.09, "isotope": "2H", "quadrupole_coupling_size_MHz": 0.197, "highest_NQR_line_MHz": 0.152}, "H5": {"Vzz_1e21_V_per_m2": 2.63, "asymmetry": 0.04, "isotope": "2H", "quadrupole_coupling_size_MHz": 0.182, "highest_NQR_line_MHz": 0.139}, "H6": {"Vzz_1e21_V_per_m2": 2.61, "asymmetry": 0.02, "isotope": "2H", "quadrupole_coupling_size_MHz": 0.181, "highest_NQR_line_MHz": 0.136}, "O1": {"Vzz_1e21_V_per_m2": 12.2, "asymmetry": 0.22, "isotope": "17O", "quadrupole_coupling_size_MHz": 7.57, "highest_NQR_line_MHz": 2.25}, "O2": {"Vzz_1e21_V_per_m2": -14.7, "asymmetry": 0.1, "isotope": "17O", "quadrupole_coupling_size_MHz": 9.07, "highest_NQR_line_MHz": 2.72}, "N": {"Vzz_1e21_V_per_m2": 1.89, "asymmetry": 0.06, "isotope": "14N", "quadrupole_coupling_size_MHz": 0.934, "highest_NQR_line_MHz": 0.714}, "Cl": {"Vzz_1e21_V_per_m2": 4.5, "asymmetry": 0.74, "Vzz_axis": "towards a neighbouring H", "isotope": "35Cl", "quadrupole_coupling_size_MHz": 8.9, "highest_NQR_line_MHz": 4.83}}}, "structure": {"cell": {"a": 7.116, "b": 6.402, "c": 7.456, "beta": 99.59}, "sites": [["C", "2e", 0.0273, 0.25, 0.2631], ["C", "2e", 0.6359, 0.25, 0.2161], ["C", "2e", 0.6415, 0.25, 0.552], ["C", "2e", 0.7387, 0.25, 0.3907], ["C", "2e", 0.9181, 0.25, 0.0917], ["C", "2e", 0.9373, 0.25, 0.4145], ["H", "2e", 0.1809, 0.25, 0.277], ["H", "2e", 0.3987, 0.25, 0.6308], ["H", "2e", 0.4822, 0.25, 0.183], ["H", "2e", 0.6495, 0.25, 0.9455], ["H", "2e", 0.9777, 0.25, 0.9671], ["H", "2e", 1.0186, 0.25, 0.5517], ["O", "2e", 0.4538, 0.25, 0.5121], ["O", "2e", 0.7314, 0.25, 0.7063], ["N", "2e", 0.7279, 0.25, 0.0746], ["Cl", "2e", 0.2933, 0.25, 0.8457]], "relaxed_in": "r²SCAN+rVV10", "starting_structure": "a measured one from the Crystallography Open Database"}, "ground_state": {"method": "r²SCAN+rVV10", "program": "dft", "energy_above_hull_meV_per_atom": 196, "magnetic_order": "none"}, "notes_on_the_results": {"notes": ["By Löwdin's projections, Cl's p orbital along the axis of Vzz holds 1.82 electrons, and the two across it 1.94 each on average. These counts move charge from anions to cations, so they compare only between sites with like neighbours, and to about 0.03 electron. In our tests an imbalance of under 0.2 electron followed the gradient poorly.", "Where the asymmetry is near 1, Vzz's sign and axis say little.", "The remaining notes are on the crystal's structure and ground state.", "Its volume ends 5% smaller than in the measured structure from which it began. The calculation leaves out thermal and zero-point expansion."]}, "run_times": {"this_property": ["r²SCAN+rVV10 single point with electric field gradients (32 atoms, 120 k-points): 10 s on 16 vCPUs (AMD EPYC).", "r²SCAN+rVV10 single point (32 atoms, 120 k-points): 15 s on 16 vCPUs (AMD EPYC).", "Together these used 6.7 vCPU-minutes."]}}